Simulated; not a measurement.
{"formula": "TiAgZn2", "space_group": "P4/mmm", "property": "orbital make-up of the electronic states", "method": {"name": "r²SCAN, with Löwdin's projections of the states", "program": "our DFT code", "known_error": "In our tests on 61 crystals, our DFT code and VASP agreed within 0.05 eV on a centre and 1 point on a share nine times in ten, but another choice of orbitals often changes a share by 10 to 60% of itself, and typically moves a centre by 0.1 eV, or by 0.3 for an early metal's d and 0.7 for a metal's p."}, "notes": ["Our DFT code projects the states on free atoms' orbitals, made orthogonal by Löwdin's method, and our own script averages over energy, so counts and shares are approximate.", "A shell's centre is the mean energy of the middle 80% of its filled states, over all its element's atoms, and its marks are the means around their 10% and 90% points. Its count includes its share of the bonds, so a formally empty shell has one too.", "In our tests against measurement (in arXiv:1505.05245 and arXiv:2007.11150), r²SCAN put the d states of Zn and Cd 1.6 to 3.2 eV too high.", "Energies are from the Fermi level, and states are counted down to −12 eV, or −17 for Ti 3d and Zn 3d. A shell may have gaps between its marks, so its centre is a mean and needn't be a level. Weight in a distant band can pull a mark far out, and the centre too.", "Densities of states are of both spins, and are converged to about 5%, except beside narrow peaks and in dips. Those at the Fermi level are averaged over about 0.1 eV, so beside a steep edge they take in its tail.", "The remaining notes are on the crystal's structure and ground state.", "r²SCAN can give a metal moments that are too large, or that the real one lacks, and can choose the wrong order."], "caution": "Some of these results are doubtful; see the notes after them.", "values": {"filled_shells": {"Ti 3d": {"electrons_per_atom": 3.2, "centre_eV": -1.53, "lower_mark_eV": -4.1, "upper_mark_eV": -0.3}, "Ag 4d": {"electrons_per_atom": 9.9, "centre_eV": -5.22, "lower_mark_eV": -6.8, "upper_mark_eV": -4.1}, "Zn 3d": {"electrons_per_atom": 10.0, "centre_eV": -7.48, "lower_mark_eV": -7.8, "upper_mark_eV": -6.9}}, "states_at_the_fermi_level_per_eV_per_atom": 0.37, "mean_states_per_eV_per_atom_in_ranges_from_the_fermi_level": {"−1.5 to 0 eV": 0.52, "−0.3 to 0 eV": 0.39, "0 to 0.3 eV": 0.41, "0 to 1.5 eV": 0.48}, "shares_at_the_fermi_level_percent": {"Ti 3d": 56, "Ag 4d": 2, "Zn 3d": 1, "the rest": 41}, "states_at_the_fermi_level_per_eV_per_atom_of_its_element": {"Ti 3d": 0.82, "Ag 4d": 0.034, "Zn 3d": 0.01}}, "structure": {"cell": {"a": 2.85, "c": 7.624}, "sites": [["Ti", "1a", 0, 0, 0], ["Ag", "1b", 0, 0, 0.5], ["Zn", "2h", 0.5, 0.5, 0.2515]], "relaxed_in": "r²SCAN", "starting_structure": "a calculated one from the Alexandria database"}, "ground_state": {"method": "r²SCAN", "program": "our DFT code", "energy_above_hull_meV_per_atom": 63, "magnetic_order": "antiferromagnetic", "kind_of_order_is_decided_in_this_method": false}, "notes_on_the_results": {"notes": ["Within 1.5 eV of the Fermi level the density of states, per eV and atom and averaged over about 0.1 eV, is highest (0.63) at the lower end of that range. Within 1.5 eV of the Fermi level it is lowest (0.36) at −0.05 eV.", "The rest of the states lies in shells that aren't named, such as most elements' outer s, or in no orbital, as between the atoms. At the Fermi level it is so large that the named shells are a poor description. Most metals' empty p shells aren't projected on, so their neighbours' counts and shares take in part of that weight.", "The remaining notes are on the crystal's structure and ground state.", "The magnetic order is undecided, since the lowest states are too close to rank with confidence."]}, "run_times": {"this_property": ["Our DFT code, r²SCAN single point with density of states, 2 runs (16 atoms, 432 k-points, 1,587-point k-mesh for the density of states, spin-polarised): 93 s to 2.0 min each on 16 vCPUs (AMD EPYC)."]}}